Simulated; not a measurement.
{"formula": "Zr3NbZn2", "space_group": "Cmmm", "property": "relaxed structure and formation energy", "method": {"name": "r²SCAN", "program": "dft", "known_error": "On alloys and other crystals with few anions or none in our tests, it missed measured formation enthalpies by 0.05 eV per atom and volumes by 1.5% on average. Its competing phases and elements may have used any of our builds. Put on one zero, their energies agreed within 0.13 meV per atom in nine of ten, but about one magnetic run in fifty ended in another state."}, "notes": ["A learned potential took the relaxation's first steps, and DFT finished it. No distortion of lower symmetry was looked for, except any that an order of spins or orbitals brings, so the crystal may be unstable against one.", "The hull is built from a list of measured and predicted phases of these elements, in the same method. Most of those were relaxed by a learned potential and then loosely by DFT, which in a few left the potential's cell as it was.", "In our tests the cohesive energies of 22 transition metals missed by 0.4 eV per atom on average, and a compound carries its elements' errors in proportion.", "The states at the Fermi level are averaged over about 0.1 eV.", "A label such as Zr1 counts that element's sites, in the structure's order.", "The formation energy is relative to ω-Zr (lower in r²SCAN than its usual form), bcc Nb and hcp Zn.", "Our list of phases has no other structure of this formula, so none was compared."], "structure": {"cell": {"a": 4.823, "b": 14.478, "c": 6.571}, "sites": [["Zr", "4k", 0, 0, 0.2494], ["Zr", "8n", 0, 0.3342, 0.249], ["Nb", "4i", 0, 0.166, 0], ["Zn", "2b", 0.5, 0, 0], ["Zn", "2c", 0.5, 0, 0.5], ["Zn", "4j", 0, 0.1668, 0.5]], "relaxed_in": "r²SCAN", "before_relaxation": {"source": "a calculated one from the Alexandria database", "space_group": "Cmmm", "cell": {"a": 4.857, "b": 14.613, "c": 6.556}, "sites": [["Zr", "4k", 0, 0, 0.2488], ["Zr", "8n", 0, 0.3341, 0.2489], ["Nb", "4i", 0, 0.1655, 0], ["Zn", "2b", 0.5, 0, 0], ["Zn", "2c", 0.5, 0, 0.5], ["Zn", "4j", 0, 0.1667, 0.5]]}}, "values": {"formation_energy_eV_per_atom": -0.157, "energy_above_hull_meV_per_atom": 58, "cohesive_energy_eV_per_atom": 4.56, "band_gap_eV": 0.0, "states_at_fermi_level_per_eV_per_atom": 0.99, "unenhanced_sommerfeld_coefficient_mJ_per_K2_per_mol_of_atoms": 2.33, "density_g_per_cm3": 7.2, "volume_Å3_per_atom": 19.12, "magnetic_order": "none", "dimensions_of_bonding": 3, "is_polar": false, "nearest_neighbours_Å": {"Zr–Nb": 2.91, "Zr–Zn": 2.91}, "neighbours": {"Zr1": "2 Nb at 2.91 Å, 6 Zn at 2.92 Å and 6 Zr (1 at 3.28, 1 at 3.29 and 4 at 3.40 Å)", "Zr2": "5 Zn (2 at 2.91, 2 at 2.92 and 1 at 2.93 Å), 3 Nb (2 at 2.91 and 1 at 2.93 Å) and 6 Zr at 3.27 to 3.43 Å", "Nb": "8 Zr (6 at 2.91 and 2 at 2.93 Å), 4 Zn (2 at 3.29 and 2 at 3.41 Å) and 2 Nb at 3.42 Å", "Zn1": "8 Zr (4 at 2.91 and 4 at 2.92 Å), 2 Zn at 3.29 Å and 4 Nb at 3.41 Å", "Zn2": "8 Zr (4 at 2.91 and 4 at 2.92 Å) and 2 Zn at 3.29 Å", "Zn3": "8 Zr (6 at 2.92 and 2 at 2.93 Å) and 2 Nb at 3.29 Å"}, "lowest_mixture_of_other_formulas": [{"formula": "ZrZn", "space_group": "Pm-3m", "share_of_atoms": 0.667, "formation_energy_eV_per_atom": -0.322, "structure_is_from": "the Materials Project"}, {"formula": "Nb", "share_of_atoms": 0.167}, {"formula": "Zr", "share_of_atoms": 0.167}], "energy_above_that_mixture_meV_per_atom": 58}, "notes_on_the_results": {"notes": ["No lower state came from starting with parallel or opposed spins. The first, coarse run had moments, which died in the relaxation."]}, "run_times": {"relaxation_and_ground_state": ["The learned potential PET-MAD, first guess at the structure, which DFT may not use (12 atoms): 12 s on 4 vCPUs (Intel Xeon).", "r²SCAN single point, 12 runs (12 atoms): from 19 s (160 k-points, light settings) to 72 s (144 k-points, spin-polarised, light settings) on 4 vCPUs (Intel Xeon), summing to 8.8 min.", "r²SCAN single point, 16 runs: from 9 s (12 atoms, 420 k-points) to 1.8 min (24 atoms, 80 k-points, spin-polarised, light settings) on 16 vCPUs, summing to 8.2 min.", "r²SCAN relaxation, 2 runs (12 atoms, 162 k-points, spin-polarised, 7 steps): 36 to 44 s each on 16 vCPUs (AMD EPYC).", "r²SCAN single point with band energies (12 atoms, 192 k-points, bands at 190 k-points): 19 s on 16 vCPUs (Intel Xeon).", "Together these used 3.2 vCPU-hours."]}}